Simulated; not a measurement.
{"formula": "Lu2SiO5", "space_group": "C2/c", "property": "point defect", "of": {"defect": "As on Si's site"}, "method": {"name": "HSE06 supercell at one k-point, with the atoms held where r²SCAN left them after a search in PBEsol, and corrected for its size", "program": "VASP 6.6.1, with our DFT code for the band gap and the permittivities, and pydefect 0.10.1 for the correction"}, "notes": ["Charges from +1 to −3 were calculated, in a supercell of 96 atoms whose images lie 10.2 Å apart. There, at one mean-value k-point, away from Γ, VASP relaxed 20 defect structures with PBEsol, and then, with r²SCAN, the best at each charge that the defect held. A relaxation stops, often at its first step in the second functional, once it is predicted to gain under 4 meV more in the first or 8 meV in the second, and that gain is counted. One that runs out of steps may have up to 50 meV left. The size correction (after Kumagai and Oba) uses a static permittivity of 9.4 to 12.2 by axis.", "Only the nearest neighbours are listed, so longer bonds may be left out.", "The remaining notes are on the crystal's structure and ground state.", "The gap in r²SCAN is typically 20 to 30% too narrow, by our tests."], "caution": "Some of these results are doubtful; see the notes after them.", "structure": {"cell": {"a": 14.256, "b": 6.641, "c": 10.225, "beta": 122.16}, "sites": [["Lu", "8f", 0.0371, 0.2438, 0.4675], ["Lu", "8f", 0.1408, 0.1225, 0.8371], ["Si", "8f", 0.1823, 0.4076, 0.3067], ["O", "8f", 0.0177, 0.0969, 0.8976], ["O", "8f", 0.0889, 0.4918, 0.1367], ["O", "8f", 0.1203, 0.2108, 0.325], ["O", "8f", 0.2018, 0.1502, 0.6769], ["O", "8f", 0.202, 0.4281, 0.9367]], "relaxed_in": "r²SCAN", "starting_structure": "a measured one from the Crystallography Open Database"}, "values": {"host_band_gap_eV": 6.25, "stable_charges": [1, -1, -3], "transition_levels": [{"charges": "+1/-1", "above_valence_band_eV": 4.14, "below_conduction_band_eV": 2.11}, {"charges": "-1/-3", "above_valence_band_eV": 5.45, "below_conduction_band_eV": 0.8}]}, "ground_state": {"method": "r²SCAN", "program": "our DFT code", "energy_above_hull_meV_per_atom": 0, "magnetic_order": "none"}, "notes_on_the_results": {"notes": ["VASP then ran HSE06 on five of the defect's structures and on the perfect cell, with the atoms held. Those are the states that were stable in r²SCAN or might become so, and the hybrid hasn't tested any other charge. The valence-band top is the perfect cell's highest level, moved by r²SCAN's step from its k-point to the true top, and the gap of 6.3 eV is HSE06's by our DFT code.", "As the Fermi level rises through the gap, the defect's charge goes from +1 to −1, then −3. (+1/−1) lies 4.14 eV above the valence-band top and 2.11 eV below the conduction-band bottom. It takes more than one electron at once (negative U), and there the charge 0 lies 0.50 eV higher. (−1/−3) lies 5.45 eV above the valence-band top and 0.80 eV below the conduction-band bottom. It takes more than one electron at once (negative U), and there the charge −2 lies 0.35 eV higher.", "Counting from the valence-band top, the study from r²SCAN's energies, in the same gap, has (+1/−1) at 3.99 eV; (−1/−3) at 5.34 eV.", "At a charge of +1, it has 4 O at 1.67 to 1.70 Å, where Si had 4 O at 1.62 to 1.64 Å. At a charge of −1, it has 4 O at 1.79 to 2.14 Å, where Si had 4 O at 1.62 to 1.64 Å, and lies 0.4 Å off the site, and one O atom has moved 1.0 Å away from the defect's site. At a charge of −3, it has 2 O at 1.82 to 1.87 Å, where Si had 4 O at 1.62 to 1.64 Å (of which 2 O are now 3.03 to 3.14 Å away), and lies 1.4 Å off the site, and one O atom has moved 1.1 Å away from the defect's site.", "HSE06 often makes so wide a gap too narrow, by a few tenths of an eV or, in the widest, by over 2 eV, so levels may lie further from one edge or both than is given, and one just inside the true gap may be missed.", "The remaining notes are on the crystal's structure and ground state.", "An estimate puts this formula's other structure higher. It rests on a stored DFT result in our DFT code's r²SCAN."], "on_the_method": {"known_error": "Twenty donors' levels were 0.13 eV from measured ones on average, but the eight deeper than 0.1 eV were 0.3 off and the worst 1.2."}}, "run_times": {"this_property": ["Our DFT code, r²SCAN single point (32 atoms, 30 k-points): 24 s on 4 vCPUs (AMD EPYC).", "Our DFT code, HSE06 single point (32 atoms, 16 k-points): 1.9 min on 16 vCPUs (AMD EPYC).", "Our DFT code, r²SCAN single point with band energies (32 atoms, 60 k-points, bands at 4 k-points): 16 s on 16 vCPUs (AMD EPYC).", "Our DFT code, r²SCAN DFPT Γ-point phonons, permittivity and Born charges with their ground state (32 atoms, 30 k-points, further k-points of its own for the field's response): 1.9 min on 16 vCPUs (AMD EPYC).", "pydefect, finite-size charge corrections, 25 runs: 2 to 4 s each on 4 vCPUs, summing to 62 s.", "Its runs, timed or not, include those on the perfect crystal, and the semilocal search for the defect's structures."]}}